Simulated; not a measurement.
{"formula": "Ag2Cu2TeO6", "space_group": "C2/m", "property": "electronic permittivity and Born charges", "method": {"name": "HSE06 perturbation theory, with the ions held, on the structure from r²SCAN, in its magnetic order and averaged over that order's domains", "program": "dft", "known_error": "In our tests of HSE06 on 15 magnetic insulators, beside four in which it gave no value or didn't finish, the electronic permittivity was typically 6% from the measured one, and no crystal's mean error was much over 10%, except in two compounds of Eu, whose values were 20 and 51% too high."}, "notes": ["The indices and the reflectance, at normal incidence, hold well below the gap and above the vibrations, and the polarisability is by Clausius and Mossotti's relation. A single permittivity is a mean over directions, and the single index and the reflectance follow from the mean electronic permittivity. The principal indices are listed lowest first, and the birefringence is their spread.", "Tensors have x along a and y in the plane of a and b, and a Born tensor is that of the atom at its site's listed position, with a row for each direction of the field. An element's sites are numbered in the structure's order.", "The structure's stability wasn't tested in HSE06.", "The values leave out spin–orbit coupling.", "The remaining notes are on the crystal's structure and ground state.", "r²SCAN binds monovalent Cu in oxides too weakly against divalent Cu and the metal, by about 0.1 eV for each Cu atom in our test against measurement. So it makes Cu₂O unstable against CuO and Cu, though the real one is stable.", "r²SCAN can choose the wrong magnetic order, or give one to a crystal that really has none."], "caution": "Some of these results are doubtful; see the notes after them.", "structure": {"cell": {"a": 5.617, "b": 8.763, "c": 6.17, "beta": 83.73}, "sites": [["Ag", "4g", 0, 0.1716, 0], ["Cu", "4h", 0, 0.336, 0.5], ["Te", "2c", 0, 0, 0.5], ["O", "4i", 0.2973, 0, 0.6391], ["O", "8j", 0.1319, 0.1645, 0.3132]], "relaxed_in": "r²SCAN", "starting_structure": "a calculated one, made by putting other elements into a structure from the Materials Project or the Crystallography Open Database and relaxing it with the learned potential PET-OMat"}, "values": {"electronic_permittivity": 4.05, "refractive_index": 2.01, "principal_refractive_indices": [1.947, 1.982, 2.103], "birefringence": 0.156, "reflectance_below_the_gap": 0.113, "electronic_polarisability_Å3_per_formula_unit": 18.2, "electronic_permittivity_tensor": [[3.9, 0, -0.06], [0, 4.42, 0], [-0.06, 0, 3.83]], "born_charges_e": [{"site": "Ag", "mean": 1.16, "tensor": [[0.86, 0, 0.02], [0, 0.75, 0], [0.19, 0, 1.87]]}, {"site": "Cu", "mean": 2.04, "tensor": [[2.2, 0, -0.06], [0, 2.71, 0], [-0.04, 0, 1.2]]}, {"site": "Te", "mean": 4.9, "tensor": [[5.14, 0, 0.74], [0, 5.72, 0], [-0.4, 0, 3.84]]}, {"site": "O1", "mean": -1.94, "tensor": [[-2.57, 0, 0.1], [0, -2.04, 0], [-0.01, 0, -1.21]]}, {"site": "O2", "mean": -1.86, "tensor": [[-1.53, -0.22, -0.21], [-0.14, -2.14, 0.03], [0.03, 0.2, -1.89]]}]}, "ground_state": {"method": "r²SCAN", "program": "dft", "energy_above_hull_meV_per_atom": 11, "magnetic_order": "antiferromagnetic"}, "notes_on_the_results": {"notes": ["Where the gap without exact exchange is narrow or closed, as it is here, HSE06's electronic permittivity can be far off.", "The remaining notes are on the crystal's structure and ground state.", "Without a U, the gap in r²SCAN of a compound with moments on an open d shell can be several times too narrow."]}, "run_times": {"this_property": ["HSE06 single point (22 atoms, 36 k-points, spin-polarised): 60 s on 16 vCPUs (AMD EPYC).", "HSE06 DFPT permittivity and Born charges with their ground state (22 atoms, 36 k-points, further k-points of its own for the field's response, spin-polarised): 13 min on 32 vCPUs (AMD EPYC).", "Together these used 7.3 vCPU-hours."]}}